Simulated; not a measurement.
{"formula": "Ca3Ir2Zn", "space_group": "R-3c", "property": "Mössbauer parameters", "of": {"nucleus": "193Ir"}, "method": {"name": "r²SCAN", "program": "dft", "known_error": "These runs use's own PAW data, which differ from the ground state's."}, "notes": ["Spin–orbit coupling is left out, which can move the gradients at and beside Ir. In our tests it moved some heavy elements' by next to nothing, and Bi's in Bi₂Se₃ by over half."], "structure": {"cell": {"a": 8.249, "c": 14.753}, "sites": [["Ca", "18e", 0.3223, 0, 0.25], ["Ir", "12c", 0, 0, 0.1644], ["Zn", "6b", 0, 0, 0]], "relaxed_in": "r²SCAN", "starting_structure": "a calculated one from the Alexandria database"}, "values": {"sites": {"Ir": {"isomer_shift_mm_per_s": 2.0, "quadrupole_splitting_mm_per_s": -3.09, "Vzz_1e21_V_per_m2": -20.0, "asymmetry": 0, "Vzz_axis": "along c (along its bonds to Ir and Zn)"}}}, "ground_state": {"method": "r²SCAN", "program": "dft", "energy_above_hull_meV_per_atom": 91, "magnetic_order": "none"}, "notes_on_the_results": {"notes": ["The parameters are for atoms at rest. Velocities are for the γ ray of 73 keV. The splitting has the sign of eQVzz, for the ground level's tabulated quadrupole moment Q of +751 mb (Stone, IAEA, INDC(NDS)-0833, 2021).", "By Löwdin's projections in the DFT code, Ir's d orbitals hold 8.40 electrons, and dxy + dx²−y² − (dxz + dyz)/2 − dz² is +0.26, with z along the axis of Vzz. These counts move charge from anions to cations, so they compare only between sites with like neighbours, and to about 0.03 electron. A positive imbalance makes Vzz more positive, but uneven p orbitals, which aren't counted, often outweigh it.", "The isomer shift is against Ir metal, from the density at the nucleus by a straight line that is fitted to the measured shifts of 7 sites. So few sites make the known error itself unsure, and five of them are complex ions, which we calculated in salts of our own choice."]}, "run_times": {"this_property": ["r²SCAN single point with electric field gradients (12 atoms, 640 k-points): 1.9 min on 4 vCPUs (Intel Xeon).", "r²SCAN single point with electric field gradients on a coarser k-mesh as a check (12 atoms, 400 k-points): 38 s on 4 vCPUs (Intel Xeon).", "r²SCAN single point (12 atoms, 400 k-points): 63 s on 4 vCPUs (Intel Xeon).", "Together these used 14 vCPU-minutes."]}}